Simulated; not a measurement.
{"film": "amorphous In–Zn oxide (In:Zn = 1:1)", "defect": "one added Cl", "method": "Plane-wave PAW DFT in our DFT code, at the one k-point (¼, ¼, ¼) and at the film's own fixed lattice. r²SCAN found the structures, with the middle of a smooth cutoff at 330 eV in the searches and then at 540 eV. HSE06, DD-PBE0 and HISS are single points at those structures, at 510 eV. DD-PBE0 has 1/ε∞ = 0.248 of exact exchange, by the film's calculated ε∞, and HISS is a double range-separated hybrid. An even number of electrons was relaxed without spin, and then tested for a lower magnetic state in r²SCAN, but not in the hybrids. \"HSE06, relaxed\" is no single point, but has each structure converged again in HSE06. At each charge DFT relaxed starting structures about the site. Where a first round of those gave a form of the wanted sort, with an even number of electrons, a learned potential proposed more. The lowest form of that sort was taken, which needn't be the lowest in the cell. Where hops were searched, it then settled, step by step, into any lower minimum that it reaches with its charge kept, either over less than 0.2 eV or, if that minimum is no hop away, by a way no higher than its lowest hop. The film wasn't annealed about it. Only the ion Cl⁻ was searched, between the film's atoms or in the place of an O that it pushes out. The first starts lay within about 3.5 Å of the chosen O, and were followed wherever they relaxed to. A formation energy has the Fermi level at the same method's conduction edge, counts Cl from ½Cl₂ at rest, and has Kumagai and Oba's correction for a charge's images. A site that has no such form, as one that traps nothing, has no value. Two sites that lead to one form count once. Each quantity is over the sites that have it in all the methods shown, if there are at least four, and a method that lacks over a fifth of its sites isn't shown. Any groups are by the metals about the defect's anion, or for a level or a filling about the O that was taken out.", "film's_making": "The film is modelled by 7 cubic, periodic and stoichiometric cells of 162 atoms, with no surface and no hydrogen of their own. A learned potential cooled each from a melt, at 10 K/ps from 1,900 to 700 K, at no pressure. 5 more of this film's cells were dropped for beginning to crystallise. r²SCAN relaxed the cells to zero pressure, though a cube keeps a shear stress of about 1 GPa, and aged them: it put a vacancy (neutral, and +2) or a proton at each O, or a hydride beside each metal atom, relaxed, undid that and relaxed again, and kept any form that was over 0.04 eV lower with no O–O or metal–metal bond. A wider search can still find lower ones. A sputtered or ALD film isn't made so, and its structure may differ.", "known_errors": {"levels": "At 30 sites of ten such defects in three compositions, r²SCAN's search was repeated with up to twice the starts and other random shakes. Of their 55 forms, 51 kept their energy within 0.05 eV. The other four differed by 0.3 to 0.5 eV (20 to 35% of r²SCAN's mean gap), two each way, so a search can miss a lower form. In cells four times as large, relaxed again in r²SCAN at the lower cutoff and with no new search, 55 formation energies moved by 0.13 eV, and 39 levels by 0.12 (root mean squares; both about 9% of that gap). Those of charged added O, of two holes and of two trapped electrons moved by up to 0.5. At the same structures, 16 r²SCAN levels differed in VASP by 0.04 eV, and 47 formation energies by 0.08 (root mean squares; 3 and 6% of that gap)."}, "lab_check": {"levels": "No energy or level of this defect in an amorphous film was compared with a measurement, so those and their trends with composition are unchecked. In crystals, the enthalpies of making ZnCl₂, GaCl₃ and InCl₃ from their metals' oxides and Cl₂, with O₂ given off, were compared with measured ones, at 298 K and with r²SCAN's harmonic modes. HSE06's were 0.06 eV off for each Cl (a root mean square; 25% of these small enthalpies), within our bar of 0.2 eV, r²SCAN's 28%, DD-PBE0's 24% and HISS's 9%. HSE06's changes between metals were off by 12% of the measured changes, within our bar of 50%. None has dispersion, which would lower these open crystals, so errors may cancel there. HSE06's gap of amorphous InGaZnO₄ is 21% under measured ones, and DD-PBE0's and HISS's are 8 to 9% over."}, "density_g/cm³": 6.32, "sites": "7 in 7 cells, each an O that was chosen at random, apart from its cell's others", "of_which_had_their_hops_searched,_and_so_could_settle_lower": 7, "mean_gap_eV": {"r²SCAN": 0.9, "HSE06": 1.97, "DD-PBE0": 2.64, "HISS": 2.86, "HSE06, relaxed": 2.04}, "the formation energy at charge −1, in eV": {"sites": 7, "mean": {"r²SCAN": -0.61, "HSE06": -0.44, "DD-PBE0": -0.75, "HISS": -1.0, "HSE06, relaxed": -0.48}, "standard_deviation": {"r²SCAN": 0.3, "HSE06": 0.28, "DD-PBE0": 0.28, "HISS": 0.25, "HSE06, relaxed": 0.29}, "least": {"r²SCAN": -1.03, "HSE06": -0.85, "DD-PBE0": -1.17, "HISS": -1.36, "HSE06, relaxed": -0.91}, "most": {"r²SCAN": -0.11, "HSE06": -0.03, "DD-PBE0": -0.34, "HISS": -0.61, "HSE06, relaxed": -0.06}}}